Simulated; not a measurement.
{"material": "Mo₀.₂₅W₀.₇₅Te₂ on MoSTe", "family": "stacked monolayers of transition-metal dichalcogenides", "design": {"first": "MoSTe", "second": "Mo0.25W0.75Te2"}, "what": "The band offsets of one monolayer on another. The barrier for an electron is the second sheet's conduction edge less the first's, and for a hole the first's valence edge less the second's. Where a sheet's two faces are of different elements, the one named last faces the other sheet. A polar sheet's free structure may be given either way up. No sheet's stability was tested. Structures are Cartesian, in Å.", "method": "Each free sheet is relaxed in r²SCAN+rVV10 within its structure type, after a rough relaxation in PBEsol. Its band edges against the vacuum are HSE06's, with r²SCAN's shift by spin–orbit coupling. A slightly strained common cell, relaxed in r²SCAN+rVV10, adds the dipole that joining makes. It stands for a twisted or incommensurate stack, on which the spacing and binding depend. The sheets' mixing of states and screening of each other are left out, as are excitons, and an alloy is one ordered cell. All is in VASP, without spin polarisation.", "check_against_measurements": {"summary": "Five measured barriers for electrons, all between dichalcogenides of Mo, W or Pt, were missed by 0.07 eV on average, and the difference between two that share a sheet by 0.13 eV, against 0.29 for predicting no change. Three are differences of excitons' energies that neglect their binding, so are probably too small (Baranowski 2017, Catanzaro 2023, Zhao 2024), one is converted from a valence offset (Li 2021, with Goryca 2019's gaps), and the only one from tunnelling spectra was missed by 0.26 eV (Zhang 2025). No polar sheet, no sheet of Zr, Hf or Pd, and no gap or binding energy was checked.", "properties": {"barrier for electrons": {"bar": "missed, with only five measured junctions and four independent changes, where it asks for six of each (their error in a change was 0.13 eV, against 0.29 for predicting none)", "least_change_taken_as_resolved": "0.3 eV"}}, "failed": {"barrier for holes": "an error in a change of 1.12 eV, against a bar of 0.35 and 1.07 for predicting no change, mostly through three doubtful measurements among nine"}}, "warnings": ["The telluride alloy is in its prismatic form. Grown crystals with over about 8% of W are distorted semimetals instead (Rhodes et al., arXiv:1610.02480)."], "caution": "Some of these results are doubtful; see the notes after them.", "first": {"name": "MoSTe", "formula": "MoTeS", "structure_type": "trigonal prisms, like MoS₂", "edges_against_the_facing_vacuum_eV": {"r2SCAN": {"valence": -4.525, "conduction": -3.407}, "HSE06": {"valence": -4.752, "conduction": -3.243}, "HSE06_with_spin_orbit_shift": {"valence": -4.738, "conduction": -3.248}}, "edges_in_this_cell's_zone": ["0.06 Å⁻¹ from Γ", "K"], "gap_eV": 1.49, "least_direct_gap_eV": 1.747, "vacuum_rise_from_far_to_facing_side_eV": -1.564, "before_relaxing": {"symbols": ["S", "Mo", "Te"], "cell": [[3.1571, 0.0, 0.0], [-1.57855, 2.734129, 0.0], [0.0, 0.0, 17.622371]], "positions": [[-0.0, 1.822753, 7.0], [0.0, 0.0, 8.576602], [-0.0, 1.822753, 10.622371]]}, "relaxed": {"symbols": ["S", "Mo", "Te"], "cell": [[3.353592, 0.0, 0.0], [-1.676796, 2.904296, 0.0], [0.0, 0.0, 17.358721]], "positions": [[-0.0, 1.936197, 7.0], [-0.0, 0.0, 8.468787], [-0.0, 1.936197, 10.358721]]}}, "second": {"name": "Mo0.25W0.75Te2", "formula": "MoW3Te8", "structure_type": "trigonal prisms, with the metals ordered in a 2×2 cell", "edges_against_the_facing_vacuum_eV": {"r2SCAN": {"valence": -4.885, "conduction": -3.723}, "HSE06": {"valence": -5.062, "conduction": -3.582}, "HSE06_with_spin_orbit_shift": {"valence": -4.825, "conduction": -3.601}}, "edges_in_this_cell's_zone": ["K", "K"], "gap_eV": 1.223, "least_direct_gap_eV": 1.223, "vacuum_rise_from_far_to_facing_side_eV": -0.0, "before_relaxing": {"symbols": ["Te", "Mo", "Te", "Te", "W", "Te", "Te", "W", "Te", "Te", "W", "Te"], "cell": [[7.1788, 0.0, 0.0], [-3.5894, 6.217023, 0.0], [0.0, 0.0, 17.58497]], "positions": [[0.0, 2.072341, 7.0], [0.0, 0.0, 8.792485], [0.0, 2.072341, 10.58497], [-1.7947, 5.180853, 7.0], [-1.7947, 3.108512, 8.792485], [-1.7947, 5.180853, 10.58497], [3.5894, 2.072341, 7.0], [3.5894, 0.0, 8.792485], [3.5894, 2.072341, 10.58497], [1.7947, 5.180853, 7.0], [1.7947, 3.108512, 8.792485], [1.7947, 5.180853, 10.58497]]}, "relaxed": {"symbols": ["Te", "Mo", "Te", "Te", "W", "Te", "Te", "W", "Te", "Te", "W", "Te"], "cell": [[7.085691, 0.0, 0.0], [-3.542846, 6.136389, 0.0], [0.0, 0.0, 17.596653]], "positions": [[-0.0, 2.044153, 7.0], [-0.0, 0.0, 8.798326], [-0.0, 2.044153, 10.596653], [-1.772557, 5.114312, 7.0], [-1.767593, 3.070406, 8.798326], [-1.772557, 5.114312, 10.596653], [3.542846, 2.045463, 7.002985], [-0.0, 6.131966, 8.798326], [3.542846, 2.045463, 10.593668], [1.772557, 5.114312, 7.0], [1.767593, 3.070406, 8.798326], [1.772557, 5.114312, 10.596653]]}}, "alignment": "type II, with electrons in Mo₀.₂₅W₀.₇₅Te₂ and holes in MoSTe, 1.17 eV apart", "barriers_from_first_into_second_eV": {"electron": -0.319, "hole": 0.053}, "stack": {"principal_strains": [[0.0075, 0.0075], [-0.0074, -0.0074]], "spacing_A": 3.943, "rigid_binding_meV_per_A2": 17.52, "rise_of_second_sheet_by_the_dipole_eV": 0.034, "before_relaxing": {"symbols": ["S", "Mo", "Te", "S", "Mo", "Te", "S", "Mo", "Te", "S", "Mo", "Te", "S", "Mo", "Te", "S", "Mo", "Te", "S", "Mo", "Te", "S", "Mo", "Te", "S", "Mo", "Te", "S", "Mo", "Te", "S", "Mo", "Te", "S", "Mo", "Te", "S", "Mo", "Te", "Te", "Mo", "Te", "Te", "W", "Te", "Te", "W", "Te", "Te", "W", "Te", "Te", "Mo", "Te", "Te", "W", "Te", "Te", "W", "Te", "Te", "W", "Te", "Te", "Mo", "Te", "Te", "W", "Te", "Te", "W", "Te", "Te", "W", "Te"], "cell": [[12.182499, 0.0, 0.0], [-6.09125, 10.550355, 0.0], [0.0, 0.0, 24.537374]], "positions": [[-1.405673, 8.38618, 7.0], [-2.811346, 9.738789, 8.468787], [-1.405673, 8.38618, 10.358721], [1.87423, 7.574614, 7.0], [0.468558, 8.927223, 8.468787], [1.87423, 7.574614, 10.358721], [5.154134, 6.763048, 7.0], [3.748461, 8.115657, 8.468787], [5.154134, 6.763048, 10.358721], [8.434038, 5.951482, 7.0], [7.028365, 7.304092, 8.468787], [8.434038, 5.951482, 10.358721], [-0.468558, 5.139917, 7.0], [-1.874231, 6.492526, 8.468787], [-0.468558, 5.139917, 10.358721], [2.811346, 4.328351, 7.0], [1.405673, 5.68096, 8.468787], [2.811346, 4.328351, 10.358721], [6.091249, 3.516785, 7.0], [4.685577, 4.869394, 8.468787], [6.091249, 3.516785, 10.358721], [9.371153, 2.705219, 7.0], [7.96548, 4.057829, 8.468787], [9.371153, 2.705219, 10.358721], [0.468557, 1.893654, 7.0], [-0.937115, 3.246263, 8.468787], [0.468557, 1.893654, 10.358721], [3.748461, 1.082088, 7.0], [2.342788, 2.434697, 8.468787], [3.748461, 1.082088, 10.358721], [7.028365, 0.270522, 7.0], [5.622692, 1.623131, 8.468787], [7.028365, 0.270522, 10.358721], [4.217019, 10.009311, 7.0], [8.902596, 0.811566, 8.468787], [4.217019, 10.009311, 10.358721], [-4.685577, 9.197745, 7.0], [0.0, 0.0, 8.468787], [-4.685577, 9.197745, 10.358721], [5.386691, 1.929519, 17.537374], [6.40125, 3.686785, 15.739048], [5.386691, 1.929519, 13.940721], [-0.704558, 8.960837, 17.537374], [6.39686, 0.17, 15.739048], [-0.704558, 8.960837, 13.940721], [2.340416, 3.686785, 17.534389], [-2.73343, 8.965765, 15.739048], [2.340416, 3.686785, 13.943706], [2.339116, 0.170001, 17.537374], [3.357819, 1.924591, 15.739048], [2.339116, 0.170001, 13.940721], [-0.704558, 5.446304, 17.537374], [0.31, 7.20357, 15.739048], [-0.704558, 5.446304, 13.940721], [-0.704558, 1.927267, 17.537374], [0.30561, 3.686785, 15.739048], [-0.704558, 1.927267, 13.940721], [-3.750834, 7.20357, 17.534389], [9.449069, 1.932195, 15.739048], [-3.750834, 7.20357, 13.943706], [8.430366, 3.686785, 17.537374], [-2.73343, 5.441376, 15.739048], [8.430366, 3.686785, 13.940721], [5.386691, 8.963088, 17.537374], [0.31, 0.17, 15.739048], [5.386691, 8.963088, 13.940721], [5.386691, 5.444052, 17.537374], [6.39686, 7.20357, 15.739048], [5.386691, 5.444052, 13.940721], [8.431666, 0.17, 17.534389], [3.35782, 5.44898, 15.739048], [8.431666, 0.17, 13.943706], [2.339116, 7.20357, 17.537374], [3.357819, 8.95816, 15.739048], [2.339116, 7.20357, 13.940721]]}, "relaxed": {"symbols": ["S", "Mo", "Te", "S", "Mo", "Te", "S", "Mo", "Te", "S", "Mo", "Te", "S", "Mo", "Te", "S", "Mo", "Te", "S", "Mo", "Te", "S", "Mo", "Te", "S", "Mo", "Te", "S", "Mo", "Te", "S", "Mo", "Te", "S", "Mo", "Te", "S", "Mo", "Te", "Te", "Mo", "Te", "Te", "W", "Te", "Te", "W", "Te", "Te", "W", "Te", "Te", "Mo", "Te", "Te", "W", "Te", "Te", "W", "Te", "Te", "W", "Te", "Te", "Mo", "Te", "Te", "W", "Te", "Te", "W", "Te", "Te", "W", "Te"], "cell": [[12.182499, 0.0, 0.0], [-6.09125, 10.550355, 0.0], [0.0, 0.0, 24.905117]], "positions": [[-1.405146, 8.384697, 7.000229], [-2.811999, 9.738744, 8.462768], [-1.40819, 8.383996, 10.341632], [1.872489, 7.574808, 7.000068], [0.467022, 8.927322, 8.461217], [1.871104, 7.576371, 10.339063], [5.153955, 6.763335, 7.001063], [3.748042, 8.116334, 8.461972], [5.153821, 6.7648, 10.344985], [8.434717, 5.952069, 7.000767], [7.028626, 7.304027, 8.463139], [8.43492, 5.947727, 10.344551], [-0.467712, 5.141243, 7.0], [-1.874367, 6.491685, 8.460817], [-0.466877, 5.137791, 10.337832], [2.810617, 4.328835, 7.000714], [1.405875, 5.681505, 8.459699], [2.813909, 4.331857, 10.341212], [6.091366, 3.516835, 7.001721], [4.686583, 4.870397, 8.462366], [6.092459, 3.517421, 10.348589], [9.371427, 2.705251, 7.001336], [7.966023, 4.057024, 8.463035], [9.372352, 2.702823, 10.346297], [0.468967, 1.893901, 7.000845], [-0.936349, 3.245202, 8.461297], [0.471479, 1.894064, 10.343556], [3.748546, 1.081702, 7.001297], [2.343583, 2.435219, 8.462144], [3.749163, 1.083584, 10.346802], [7.028356, 0.269478, 7.001215], [5.622393, 1.623588, 8.46336], [7.025138, 0.270796, 10.346709], [4.216541, 10.009193, 7.001004], [8.902095, 0.811023, 8.463079], [4.215366, 10.010073, 10.345615], [-4.685279, 9.197238, 7.000891], [0.000146, -0.000275, 8.463236], [-4.685672, 9.197142, 10.345775], [5.387094, 1.930071, 17.904473], [6.400835, 3.686373, 16.095895], [5.38835, 1.929634, 14.283016], [-0.70398, 8.960285, 17.904731], [6.398136, 0.171186, 16.095658], [-0.700218, 8.96279, 14.288153], [2.340485, 3.687067, 17.90166], [-2.7332, 8.966965, 16.095172], [2.338907, 3.683866, 14.292376], [2.337976, 0.169937, 17.90475], [3.358094, 1.923537, 16.095637], [2.33835, 0.170422, 14.284879], [-0.70403, 5.447164, 17.905117], [0.310728, 7.204109, 16.09728], [-0.705918, 5.449184, 14.292086], [-0.704055, 1.926, 17.904687], [0.304158, 3.685787, 16.096543], [-0.707359, 1.927106, 14.286559], [-3.750867, 7.20347, 17.901319], [9.448306, 1.933278, 16.095649], [-3.750736, 7.205191, 14.289685], [8.429486, 3.687038, 17.904752], [-2.734428, 5.441456, 16.096494], [8.426848, 3.688597, 14.284282], [5.387342, 8.964251, 17.90471], [0.309817, 0.169876, 16.095004], [5.387817, 8.963232, 14.28511], [5.387034, 5.443379, 17.904753], [6.395792, 7.203501, 16.094966], [5.38705, 5.439793, 14.285092], [8.431733, 0.169996, 17.901515], [3.358534, 5.44835, 16.096107], [8.433009, 0.171117, 14.287993], [2.338167, 7.203293, 17.905013], [3.358512, 8.957772, 16.095781], [2.340461, 7.201393, 14.290537]]}}, "notes_on_the_results": {"warnings": ["One barrier is too near zero for this method to settle the type of alignment."]}, "run_times": ["r²SCAN+rVV10 relaxation of a free sheet in VASP, on 10×10 k-points (3 atoms): 472 s on 16 vCPUs (Intel Xeon).", "r²SCAN and HSE06 bands of a free sheet in VASP, on 18×18 k-points (3 atoms): 262 s on 16 vCPUs (Intel Xeon).", "r²SCAN bands of a free sheet with spin–orbit coupling in VASP, on 36×36 k-points (3 atoms): 470 s on 16 vCPUs (Intel Xeon).", "r²SCAN+rVV10 relaxation of a free sheet in VASP, on 5×5 k-points (12 atoms): 1,601 s on 16 vCPUs (AMD EPYC).", "r²SCAN and HSE06 bands of a free sheet in VASP, on 6×6 k-points (12 atoms): 385 s on 60 vCPUs (Intel Xeon).", "r²SCAN bands of a free sheet with spin–orbit coupling in VASP, on 6×6 k-points (12 atoms): 180 s on 60 vCPUs (Intel Xeon).", "r²SCAN+rVV10 search for the stack's spacing in VASP, on 2×2 k-points (75 atoms): 1,932 s on 60 vCPUs (AMD EPYC).", "r²SCAN+rVV10 relaxation of the stack in VASP, on 2×2 k-points (75 atoms): 1,688 s on 60 vCPUs (AMD EPYC).", "r²SCAN+rVV10 energy and dipole of the stack in VASP, on 2×2 k-points (75 atoms): 993 s on 60 vCPUs (AMD EPYC).", "r²SCAN+rVV10 energy and dipole of the stack's lower sheet in VASP, on 2×2 k-points (39 atoms): 828 s on 60 vCPUs (AMD EPYC).", "r²SCAN+rVV10 energy and dipole of the stack's upper sheet in VASP, on 2×2 k-points (36 atoms): 487 s on 60 vCPUs (AMD EPYC)."]}